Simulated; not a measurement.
{"step": "Zn(C2H5)(acac)* → Zn(acac)* + C2H5*", "abbreviations": {"acac": "acetylacetonate, C5H7O2"}, "face": "Cu(111)", "about": "Part of a network of reactions for the thermal atomic layer deposition of Cu on itself. The slab was cut from the crystal at rev-vdW-DF2's lattice (a = 3.608 Å), and is 6.2 Å thick, with its lowest 50% of atoms held. In rev-vdW-DF2's tests of this slab with Cl, CO and an adatom, a finer k-mesh than the energies' moved an energy of adsorption by up to 0.02 eV (1.4%), a wider cell (where the site was the same) by 0.03 eV (2.2%), and more held layers by 0.04 eV (3.0%), where the percentages are of those energies' mean size.", "method": "Plane-wave PAW DFT in our DFT code. rev-vdW-DF2 made the structures and vibrations, from starts that learned potentials proposed, and r²SCAN+rVV10, optB88-vdW and RPBE are single points on those structures. optB88-vdW is close kin to rev-vdW-DF2, so their agreement shows little, and RPBE has no dispersion, so it binds large fragments too weakly. A star marks what is adsorbed. Each fragment is alone in its cell on a clean face, where a film that grows is crowded and rough. Energies are electronic, with no zero-point energy unless they say so. The slab is Cu100, with its lowest 50 atoms held, in a cell of 1.41 nm² by 22.5 Å, with a dipole correction. Its k-mesh is 2×2 shifted for structures and 3×3 shifted for energies, which are extrapolated from a Gaussian smearing of 0.2 eV. Each energy had a search for lower electronic states. rev-vdW-DF2's also tested for a magnet, and the other methods have spin only where it found one. Wavenumbers are with the slab held still, so by the reduced mass the stretch of a bond to one of its atoms is too low, by up to about half where that atom is much the lighter. Reactants and products are each at their lowest found, and apart, from runs that aren't among those timed here. Free molecules and solids were relaxed in rev-vdW-DF2 too, in cells and meshes of their own, and each method has one cutoff for them and the slab. Atoms count as bonded within 1.22 times the sum of their covalent radii plus 0.1 Å, and hollows of different stacking aren't told apart.", "search": "The learned potential PET-MAD began 18 scans and 40 guesses with the bonds half made, and refined the lowest, which it also tried at 24 other places. Another learned potential climbed from 32 copies of the lowest tops. DFT tried 3 of the lowest paths, and a lower one may exist. Moves between sites and conformers are taken to be faster than the step. One calculator jumped between all these structures, which is the likely cause of any warning on its trajectory's energy.", "known_errors": ["Against 15 barriers of small molecules on Ru, Rh, Ir and NiAl, derived from measurements (three are those of functionals that match molecular beams, one of them RPBE), the mean absolute error was 0.41 eV (46% of the mean size) in rev-vdW-DF2, 0.50 (55%) in r²SCAN+rVV10, 0.35 (39%) in optB88-vdW and 0.16 (18%) in RPBE. On average rev-vdW-DF2 put the 7 from the gas 0.56 eV (77%) too low, the 5 splittings on the surface 0.29 eV (31%) too low and the 3 recombinations 0.28 eV (22%) too high. In rev-vdW-DF2, 29 differences between them of over 0.2 eV (0.87 on average) were 58% off, and 86% had the right sign. So rev-vdW-DF2 missed our pass mark (0.2 eV and 25%, with differences under 50% off and 85% right in sign). RPBE met it. Trends between faces are barely tested. No measured case had a halogen, a precursor or a large ligand, or was on Mo or a silicide.", "In all 26 whole reactions that were checked against tabulated enthalpies (of metal halides, carbonyls and RuO₄), all four methods put the way from the gaseous precursor to the film too far uphill, by a mean 1.6 to 1.9 eV a molecule (47% to 57% of the mean size). Their spread doesn't show this error, and how it's shared among the steps is unknown.", "A random 162 steps were searched again on PET-MAD alone, about three times as hard and from another seed. In rev-vdW-DF2 its top was over 0.1 eV lower (about 14% of a typical barrier) in 24, and that much higher in 11. Only 10 of the lower ones were converged saddles that lead to the products, and those were at most 0.5 eV lower.", "As a test of the program alone, VASP made r²SCAN+rVV10 single points on the same structures for 1099 steps of smaller fragments without spin. Its barriers differed from our DFT code's by a mean 0.004 eV (0.6% of their mean size), and by at most 0.03."], "outcome": "The top is a saddle that was converged on DFT's forces, with a negative curvature along its mode. DFT relaxations from its two sides gave the structures before and after it. Those could stop at 0.05 eV/Å, so either may be a shelf and no true minimum.", "top_above_the_reactants_eV": {"rev-vdW-DF2": 0.29, "r²SCAN+rVV10": 0.3, "optB88-vdW": 0.32, "RPBE": -0.05, "range": "0.37 eV, 154% of their mean size (0.03 eV without RPBE)"}, "top_above_the_free_molecule_eV": {"rev-vdW-DF2": -0.9, "r²SCAN+rVV10": -1.38, "optB88-vdW": -1.04, "RPBE": 0.53, "range": "1.91 eV, 198% of their mean size (0.48 eV without RPBE)", "signs": "differ, but only by RPBE's"}, "reaction_energy_eV": {"rev-vdW-DF2": 0.07, "r²SCAN+rVV10": 0.03, "optB88-vdW": 0.15, "RPBE": -0.25, "range": "0.40 eV, 320% of their mean size (0.12 eV without RPBE)", "signs": "differ, but only by RPBE's"}, "rates": {"about": "By transition-state theory, at kT/h over the highest in free energy of the top and the two sides, with no tunnelling, diffusion or count of equivalent paths. Where two fragments meet, a constant is per site, and is to be multiplied by both coverages. The adsorbate's atoms vibrate harmonically on a rigid slab, with imaginary modes and those under 50 cm⁻¹ raised to that, which understates the entropy of what is loosely bound.", "°C": [200, 300, 400], "forward": {"rev-vdW-DF2_zero_point_change_to_the_top_eV": 0.0, "rev-vdW-DF2_prefactor_over_the_top_at_300_°C_per_s": "3.6e+12", "log10_rate_constant_per_s": {"rev-vdW-DF2": [9.5, 10.1, 10.4], "r²SCAN+rVV10": [9.3, 9.9, 10.3], "optB88-vdW": [9.1, 9.7, 10.2], "RPBE": [13.0, 13.0, 13.0], "range": [3.9, 3.3, 2.8], "range_without_RPBE": [0.4, 0.4, 0.2]}}, "backward": {"rev-vdW-DF2_zero_point_change_to_the_top_eV": 0.0, "rev-vdW-DF2_prefactor_over_the_top_at_300_°C_per_s": "2.7e+12", "log10_rate_constant_per_s": {"rev-vdW-DF2": [10.1, 10.5, 10.8], "r²SCAN+rVV10": [9.5, 10.0, 10.3], "optB88-vdW": [10.6, 10.9, 11.2], "RPBE": [10.1, 10.6, 10.9], "range": [1.1, 0.9, 0.9], "range_without_RPBE": [1.1, 0.9, 0.9]}}, "from_the_gas": {"about": "Of an ideal gas that is trapped at every collision, and then either leaves or takes this step, on 15 sites a nm².", "collisions_per_site_and_s_at_10_Pa": [5800.0, 5300.0, 4900.0], "log10_chance_per_collision": {"rev-vdW-DF2": [0.0, 0.0, 0.0], "r²SCAN+rVV10": [0.0, 0.0, 0.0], "optB88-vdW": [0.0, 0.0, 0.0], "RPBE": [-11.5, -10.3, -9.5], "range": [11.5, 10.3, 9.5], "range_without_RPBE": [0.0, 0.0, 0.0]}}}, "in_rev-vdW-DF2": {"apart": {"Zn(C2H5)(acac)*": "Zn to 3 Cu; C to 1 Cu", "Zn(acac)*": "Zn to 3 Cu; O to 1 Cu", "C2H5*": "C to 2 Cu"}, "along_the_path": {"before": {"eV_against_the_top_on_the_structures_mesh": -0.23, "parting_Zn1–C2_Å": 2.0, "bonded": "Zn to 3 Cu"}, "top": {"eV_against_the_top_on_the_structures_mesh": 0.0, "parting_Zn1–C2_Å": 2.73, "bonded": "Zn to 3 Cu; C to 1 Cu"}, "after": {"eV_against_the_top_on_the_structures_mesh": -0.25, "parting_Zn1–C2_Å": 3.94, "bonded": "Zn to 3 Cu; C to 2 Cu"}}, "at_the_top": {"bonds_to_the_slab_Å": {"Zn1–Cu(s)": [2.44, 2.44, 2.56], "C2–Cu(s)": [2.08]}, "own_bonds_Å": {"C2–C5": 1.53, "C9–C13": 1.5, "Zn1–O14": 1.97, "C13–O14": 1.29, "C13–C15": 1.41, "C15–C17": 1.41, "C17–C18": 1.5, "Zn1–O22": 1.97, "C17–O22": 1.29}, "bader_charge_e": -0.07, "bader_charges_e": {"Zn1": 0.84, "C2": -0.23, "C5": 0.03, "C9": 0.01, "C13": 0.75, "O14": -1.15, "C15": -0.07, "C17": 0.76, "C18": 0.01, "O22": -1.15}, "work_function_eV": {"clean": 5.04, "with_it": 4.43}, "d_band_centre_of_the_bonded_atoms_when_clean_eV": -2.45, "largest_move_of_a_slab_atom_Å": 0.33, "wavenumbers_cm-1": "77i 12 20 29 43 63 70 91 98 100 122 124 129 154 183 205 229 269 279 347 397 439 535 554 566 633 665 773 862 919 925 925 971 999 1004 1006 1013 1113 1179 1182 1252 1340 1342 1356 1364 1399 1412 1415 1421 1424 1430 1433 1507 1530 2840 2891 2900 2932 2933 2942 2991 2999 3000 3050 3050 3109", "structure_Å": "Zn1 0.00 0.00 1.98; C2 2.51 -1.05 2.24; H3 3.61 -0.93 2.17; H4 2.20 -0.16 2.82; C5 2.18 -2.35 2.98; H6 2.65 -3.22 2.50; H7 2.56 -2.30 4.02; H8 1.10 -2.55 3.03; C9 -3.24 -1.32 4.21; H10 -3.96 -0.79 4.84; H11 -3.76 -1.68 3.30; H12 -2.86 -2.20 4.73; C13 -2.09 -0.45 3.77; O14 -1.14 -1.08 3.16; C15 -2.12 0.93 4.04; H16 -2.99 1.32 4.55; C17 -1.07 1.84 3.78; C18 -1.21 3.27 4.23; H19 -2.08 3.44 4.87; H20 -0.29 3.57 4.77; H21 -1.28 3.91 3.34; O22 0.02 1.57 3.16; Cu(s) -0.88 -0.99 -0.07; Cu(s) 1.70 -0.96 0.32; Cu(s) 0.41 1.27 -0.07"}}, "notes": ["Whatever has over nine atoms other than H is in a wider cell than the rest. Each energy is taken against its own cell's clean slab.", "In RPBE the reactant lies above the free molecule at this structure, so that method's rates here mean little.", "No barrier was sought between the gas and its adsorbed state.", "In RPBE the top lies below the reactants or the products, so the barrier is only the rise to the higher of those."], "run_times": ["a search for a fragment's poses with the learned potential PET-MAD (122 atoms): 1,075 s on 16 vCPUs (AMD EPYC).", "a search for a step's saddles with the learned potential PET-MAD (122 atoms): 1,928 s on 16 vCPUs (Intel Xeon).", "rev-vdW-DF2 search for a saddle and its ends in our DFT code, with the learned potential PET-MAD choosing the steps, 2 runs (122 atoms): 1,191 to 3,601 s each on 16 vCPUs (AMD EPYC, Intel Xeon).", "rev-vdW-DF2 relaxation of a slab in our DFT code (100 atoms): 52 s on 16 vCPUs (AMD EPYC).", "rev-vdW-DF2 single point on a slab in our DFT code, with a search for lower electronic states, 3 runs (100 to 122 atoms): 53 to 962 s each on 16 vCPUs (AMD EPYC, Intel Xeon).", "r²SCAN+rVV10 single point on a slab in our DFT code, with a search for lower electronic states, 2 runs (100 to 122 atoms): 388 to 397 s each on 16 vCPUs (Intel Xeon).", "optB88-vdW single point on a slab in our DFT code, with a search for lower electronic states, 2 runs (100 to 122 atoms): 138 to 250 s each on 16 vCPUs (Intel Xeon).", "RPBE single point on a slab in our DFT code, with a search for lower electronic states, 2 runs (100 to 122 atoms): 48 to 113 s each on 16 vCPUs (AMD EPYC).", "searches for saddles and their ends with a learned potential, and not DFT (122 atoms): 46 s on one shared H100.", "rev-vdW-DF2 force constants of an adsorbate by finite differences in our DFT code, 4 runs (122 atoms): 1,347 to 3,556 s each on 16 vCPUs (AMD EPYC, Intel Xeon)."]}